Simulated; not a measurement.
{"formula": "TiPd", "space_group": "Pmma", "property": "magnetic moments under pressure", "method": {"name": "r²SCAN, from cells of slightly less and more volume with the shape and atoms relaxed, at 0 K", "program": "dft", "known_error": "In our tests of r²SCAN on three strongly magnetic metals, the net moment's fall with pressure was within 12% of the measured one in two of them, but three times too small in YFe₂, and in 29 crystals whose d ln m/d ln V was 1 or more, another meta-GGA found no magnetic order in half, and typically differed by a factor of two in the rest."}, "notes": ["The remaining notes are on the crystal's structure and ground state.", "A real form can lie above another if it is made at high pressure or temperature. DFT can also misrank two forms, as r²SCAN puts rutile above anatase, and hcp Co above bcc."], "caution": "Some of these results are doubtful; see the notes after them.", "values": {"log_moment_slope_with_log_volume": 0.88, "hydrostatic_bulk_modulus_GPa": 161}, "structure": {"cell": {"a": 4.505, "b": 2.838, "c": 4.86}, "sites": [["Ti", "2e", 0.25, 0, 0.193], ["Pd", "2f", 0.25, 0.5, 0.6823]], "relaxed_in": "r²SCAN", "starting_structure": "a calculated one from the Materials Project"}, "ground_state": {"method": "r²SCAN", "program": "dft", "energy_above_hull_meV_per_atom": 6, "magnetic_order": "antiferromagnetic", "kind_of_order_is_decided_in_this_method": false}, "notes_on_the_results": {"notes": ["With 2% less and more volume (steps of 0.02 in ln V), and the shape and atoms relaxed, in the same magnetic order, the pressure changes by +3.38 and −3.08 GPa, which is a bulk modulus of 161 GPa. Each 1% of volume changes a by 0.30%, b by 0.37% and c by 0.33%.", "The integral of the spin density's size, which is 0.47 μB per atom, changes by −1.69% when squeezed and by +1.84% when stretched, so d ln m/d ln V is 0.88.", "Its elastic constants didn't settle whether the structure is mechanically stable, and these results are for it with its symmetry kept.", "The remaining notes are on the crystal's structure and ground state.", "The crystal's relaxation began in space group Pm-3m with 2 atoms in the primitive cell, and didn't keep that symmetry.", "The crystal lies 6 meV per atom above another structure of this formula, one built by analogy in space group P31m.", "The magnetic order is undecided, since the lowest states are too close to rank with confidence. DFT often gives a metal weak moments that the real one lacks, so this one's may not be real.", "Against the structure on which the magnetic orders were first compared, the lowest one's relaxation strains the crystal by up to 10.8% and shifts atoms by up to 0.30 Å."]}, "run_times": {"this_property": ["r²SCAN relaxation in a fixed cell, 6 runs (8 atoms, 720 k-points, spin-polarised): from 26 s (1 step) to 51 s (3 steps) on 16 vCPUs, summing to 3.6 min."]}}